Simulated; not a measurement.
{"formula": "SnGe3O8", "space_group": "Immm", "property": "phonon-limited carrier mobility", "of": {"carriers": "electrons"}, "method": {"name": "Iterated Boltzmann equation with all phonons and electron–phonon matrix elements in PBEsol at the structure given, dipoles and quadrupoles included, on bands that our own script fitted to HSE06's, without spin–orbit coupling", "program": "ABINIT 10.8.3, and our DFT code for HSE06's bands", "known_error": "It leaves out defects, dopants, polarons and two-phonon scattering, and in our tests ten mobilities of crystals without oxygen came out 0.7 to 3.2 times those measured, and those of KTaO₃'s and anatase's electrons, which lie in bands of d states, five and eight times."}, "notes": ["The mobility is the ordered model's. Order can split the bands' edges, and scattering by disorder is left out, so the disordered alloy's may be several times lower.", "The conductivity mass is the harmonic mean over three axes.", "Values without an axis are means over directions.", "The acoustic phonons' share is that of the resistivity's mean over directions, on the coarser mesh of wavevectors.", "The remaining notes are on the crystal's structure and ground state.", "The gap of an oxide of Zn, Cd, In or tetravalent Sn in r²SCAN is often half the real one."], "values": {"drift_mobility_300K_cm2_per_V_s": 330, "drift_mobility_by_axis_300K_cm2_per_V_s": {"a": 400, "b": 330, "c": 250}, "weighted_mobility_300K_cm2_per_V_s": 43, "diffusion_coefficient_300K_cm2_per_s": 8.5, "momentum_relaxation_time_300K_fs": 49, "acoustic_branches_share_of_resistance_to_nearest_5_percent": 5, "conductivity_mass_300K_in_electron_masses": 0.26, "conductivity_mass_by_axis_300K_in_electron_masses": {"a": 0.22, "b": 0.27, "c": 0.3}, "density_of_states_mass_of_all_valleys_300K_in_electron_masses": 0.26, "effective_density_of_states_300K_1e19_per_cm3": 0.33, "modelled_seebeck_coefficient_at_1e18_per_cm3_300K_microvolt_per_K": -270, "modelled_highest_power_factor_300K_microwatt_per_cm_K2": 4.5, "electronic_permittivity": 4.0, "static_permittivity": 16.1, "highest_phonon_energy_meV": 103}, "structure": {"cell": {"a": 5.914, "b": 6.322, "c": 6.424}, "sites": [["Sn", "2a", 0, 0, 0], ["Ge", "2b", 0, 0.5, 0.5], ["Ge", "4f", 0.2527, 0.5, 0], ["O", "4i", 0, 0, 0.3144], ["O", "4j", 0.5, 0, 0.3107], ["O", "8n", 0.2667, 0.1998, 0]], "relaxed_in": "r²SCAN", "starting_structure": "an ordered model of a disordered alloy, made by putting other elements into a structure from the Materials Project or the Crystallography Open Database and relaxing it with the learned potential PET-OMat"}, "ground_state": {"method": "r²SCAN", "program": "our DFT code", "energy_above_hull_meV_per_atom": 42, "magnetic_order": "none"}, "notes_on_the_results": {"notes": ["The electrons lie in one valley at Γ.", "The permittivities are PBEsol's, with its gap widened by 1.96 eV, as much as HSE06 widens it between PBEsol's edges. With so large a part from the lattice, this calculation tends to overstate the static permittivity, sometimes twofold or more. 1/ε∞ − 1/ε₀, together with the polar phonons' energy, sets how strongly those of long wavelength scatter. At shorter wavelengths the scattering keeps more of PBEsol's own screening.", "The Seebeck coefficient and the power factor are from a model with these carriers alone, in which the conductivity is a power of the energy, fitted to the Boltzmann equation's solution. The power factor is the highest within the doping that the model covers, at about 3 × 10¹⁸ per cm³. The model leaves out scattering by dopants, screening by their carriers, and phonon drag. In our tests on 19 samples of seven crystals, within the doping that it covers, the model gave 0.3 to 1.4 times the measured Seebeck coefficients, and typically 0.8 times. It gave 1.2 to 6 times four measured power factors. Whether a crystal with so wide a gap can be doped that far isn't calculated. With a third as many wavevectors the power factor is 15% higher.", "With PBEsol's own bands (conductivity mass 0.23 mₑ) and electronic permittivity (4.6), the mobility would be about 1.2 times as high. With a third as many wavevectors for the carriers, the mobility is 10% higher, so a finer mesh would probably lower it further. That is for the mean. The coarser mesh gives 440 along a, 370 along b and 280 along c."]}, "run_times": {"this_property": ["ABINIT, PBEsol search for band valleys with its ground state (12 atoms): 17 min on 32 vCPUs (Intel Xeon).", "ABINIT, PBEsol DFPT electron–phonon coupling with its ground state and iterative Boltzmann mobilities (12 atoms, 3×3×3 q-mesh, k-meshes up to 58×58×58 near the band edge): 2.2 h on 60 vCPUs (Intel Xeon)."]}}